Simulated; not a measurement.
{"formula": "Mn6Co5Rh", "space_group": "Immm", "property": "orbital make-up of the electronic states", "method": {"name": "r²SCAN, with Löwdin's projections of the states", "program": "our DFT code", "known_error": "In our tests on 61 crystals, our DFT code and VASP agreed within 0.05 eV on a centre and 1 point on a share nine times in ten, but another choice of orbitals often changes a share by 10 to 60% of itself, and typically moves a centre by 0.1 eV, or by 0.3 for an early metal's d and 0.7 for a metal's p."}, "notes": ["Our DFT code projects the states on free atoms' orbitals, made orthogonal by Löwdin's method, and our own script averages over energy, so counts and shares are approximate.", "A shell's centre is the mean energy of the middle 80% of its filled states, over all its element's atoms, and its marks are the means around their 10% and 90% points. Its count includes its share of the bonds, so a formally empty shell has one too.", "Energies are from the Fermi level, and states are counted down to −12 eV. A shell may have gaps between its marks, so its centre is a mean and needn't be a level. Weight in a distant band can pull a mark far out, and the centre too.", "Densities of states are of both spins, and are converged to about 5%, except beside narrow peaks and in dips. Those at the Fermi level are averaged over about 0.1 eV, so beside a steep edge they take in its tail.", "The rest of the states lies in shells that aren't named, such as most elements' outer s, or in no orbital, as between the atoms. Most metals' empty p shells aren't projected on, so their neighbours' counts and shares take in part of that weight.", "The remaining notes are on the crystal's structure and ground state.", "r²SCAN puts the magnetic metals Cr, Fe and Co too low in energy beside many of their compounds, so one that has been made can seem unstable, most of all where that element is among its competing phases.", "r²SCAN can give a metal moments that are too large, or that the real one lacks, and can choose the wrong order.", "r²SCAN's large moments on Mn made several metals' volumes over 5% too large in our tests."], "values": {"filled_shells": {"Mn 3d": {"electrons_per_atom": 5.7, "centre_eV": -2.15, "lower_mark_eV": -4.2, "upper_mark_eV": -0.6}, "Co 3d": {"electrons_per_atom": 7.9, "centre_eV": -1.77, "lower_mark_eV": -3.7, "upper_mark_eV": -0.6}, "Rh 4d": {"electrons_per_atom": 8.4, "centre_eV": -3.03, "lower_mark_eV": -4.8, "upper_mark_eV": -0.8}}, "states_at_the_fermi_level_per_eV_per_atom": 0.77, "mean_states_per_eV_per_atom_in_ranges_from_the_fermi_level": {"−1.5 to 0 eV": 2.1, "−0.3 to 0 eV": 0.83, "0 to 0.3 eV": 0.67, "0 to 1.5 eV": 0.32}, "shares_at_the_fermi_level_percent": {"Mn 3d": 40, "Co 3d": 39, "Rh 4d": 7, "the rest": 14}, "states_at_the_fermi_level_per_eV_per_atom_of_its_element": {"Mn 3d": 0.62, "Co 3d": 0.72, "Rh 4d": 0.61}}, "structure": {"cell": {"a": 4.068, "b": 5.757, "c": 12.2}, "sites": [["Mn", "4g", 0, 0.2401, 0], ["Mn", "8l", 0, 0.2547, 0.3298], ["Co", "2b", 0, 0.5, 0.5], ["Co", "4i", 0, 0, 0.1672], ["Co", "4j", 0.5, 0, 0.3342], ["Rh", "2c", 0.5, 0.5, 0]], "relaxed_in": "r²SCAN", "starting_structure": "a calculated one from the Alexandria database"}, "ground_state": {"method": "r²SCAN", "program": "our DFT code", "energy_above_hull_meV_per_atom": 76, "magnetic_order": "ferromagnetic"}, "notes_on_the_results": {"notes": ["Within 1.5 eV of the Fermi level the density of states, per eV and atom and averaged over about 0.1 eV, is highest (3.26) at −1.05 eV. It stays above half of that from −1.73 to −0.53 eV, which reaches beyond those 1.5 eV. Within 1.5 eV of the Fermi level it is lowest (0.17) at +0.75 eV."]}, "run_times": {"this_property": ["Our DFT code, r²SCAN single point with density of states (12 atoms, 9×9×9 k-mesh, 17×17×17 k-mesh for the density of states, spin-polarised): 2.6 min on 16 vCPUs (AMD EPYC)."]}}